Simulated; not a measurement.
{"formula": "La2Bi2Ti3O12", "space_group": "Fmm2", "property": "elastic stiffness", "method": {"name": "r²SCAN, from the stresses under strains of about 1% with the atoms relaxed, at 0 K", "program": "dft", "known_error": "In our tests of r²SCAN on semiconductors and insulators without moments, the bulk modulus was typically 6% from the measured one (167 crystals), and the shear modulus 4%, mostly too high (57)."}, "notes": ["The constants are the independent ones, in Voigt's notation, with x along a and y in the plane of a and b.", "The first three moduli are a polycrystal's, as Hill's means of Reuss's and Voigt's bounds, and they give the sound speeds and the Debye temperature. The hydrostatic bulk modulus is a single crystal's, in the limit of zero pressure. The minimum conductivity is Cahill's estimate of what vibrations alone would carry in the same solid fully disordered, at high temperature, and isn't the crystal's.", "An elastically stable crystal can still have unstable vibrations.", "The values leave out spin–orbit coupling."], "values": {"bulk_modulus_GPa": 99.3, "shear_modulus_GPa": 67.3, "young_modulus_GPa": 165, "poisson_ratio": 0.22, "elastically_stable": true, "elastic_constants_GPa": {"C11": 247, "C12": 61.2, "C13": 40.0, "C22": 136, "C23": 52.2, "C33": 228, "C44": 72.9, "C55": 77.2, "C66": 47.6}, "density_g_per_cm3": 7.01, "hydrostatic_bulk_modulus_GPa": 96.7, "bulk_modulus_bounds_GPa": [96.7, 102], "shear_modulus_bounds_GPa": [64.6, 70.0], "universal_anisotropy_index": 0.47, "bulk_over_shear_modulus": 1.48, "young_moduli_along_x_y_z_GPa": [219, 112, 207], "linear_compressibilities_along_x_y_z_per_TPa": [2.29, 5.28, 2.78], "longitudinal_sound_speed_km_per_s": 5.19, "transverse_sound_speed_km_per_s": 3.1, "mean_sound_speed_km_per_s": 3.43, "debye_temperature_K": 436, "minimum_lattice_thermal_conductivity_W_per_m_K": 1.2}, "structure": {"cell": {"a": 5.429, "b": 33.075, "c": 5.439}, "sites": [["La", "8c", 0, 0.0651, 0], ["Bi", "8c", 0, 0.2115, 0.0832], ["Ti", "4a", 0, 0, 0.4989], ["Ti", "8c", 0, 0.1274, 0.5019], ["O", "8b", 0.25, 0.25, 0.2968], ["O", "8c", 0, 0.0583, 0.4973], ["O", "8c", 0, 0.181, 0.4877], ["O", "8d", 0.2509, 0, 0.7464], ["O", "16e", 0.2497, 0.115, 0.2479]], "relaxed_in": "r²SCAN", "starting_structure": "a calculated one from the Alexandria database"}, "ground_state": {"method": "r²SCAN", "program": "dft", "energy_above_hull_meV_per_atom": 0, "magnetic_order": "none"}, "notes_on_the_results": {"notes": ["The remaining notes are on the crystal's structure and ground state.", "Without spin–orbit coupling, a wide gap in r²SCAN of an oxide of Bi is typically within about 10% of the measured edge of absorption."]}, "run_times": {"this_property": ["r²SCAN relaxation in a fixed cell for the elastic constants, 7 runs (19 atoms, 81 k-points): from 12 s (1 step) to 76 s (7 steps) on 16 vCPUs (AMD EPYC), summing to 6.6 min."]}}